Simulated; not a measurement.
{"formula": "MnPdRuO6", "space_group": "C2/c", "property": "band gap and magnetic moments under pressure", "method": {"name": "r²SCAN+U (U = 1.7 eV on Mn), from cells of slightly less and more volume with the shape and atoms relaxed, at 0 K", "program": "dft", "known_error": "In our tests of r²SCAN on nine mostly stiff crystals without moments, the gap's dE/d ln V was on average 1.0 eV from the measured one and its dE/dP 7 meV per GPa, though a soft crystal's error per GPa can be many times that, and those tests say nothing of a magnet's slopes."}, "notes": ["The remaining notes are on the crystal's structure and ground state.", "r²SCAN+U can choose the wrong magnetic order, or give one to a crystal that really has none.", "With a U, an order of the d orbitals can distort a crystal far more than it really does."], "caution": "Some of these results are doubtful; see the notes after them.", "structure": {"cell": {"a": 5.107, "b": 8.531, "c": 8.714, "beta": 93.69}, "sites": [["Mn", "4a", 0, 0, 0], ["Pd", "4e", 0, 0.331, 0.25], ["Ru", "4e", 0, 0.6646, 0.25], ["O", "8f", 0.1416, 0.4971, 0.6292], ["O", "8f", 0.1565, 0.1705, 0.6262], ["O", "8f", 0.1676, 0.1659, 0.124]], "relaxed_in": "r²SCAN+U (U = 1.7 eV on Mn)", "starting_structure": "a calculated one from the Alexandria database"}, "values": {"gap_slope_with_pressure_meV_per_GPa": null, "gap_slope_with_log_volume_eV": null, "least_direct_gap_slope_with_log_volume_eV": null, "log_moment_slope_with_log_volume": 0.64, "hydrostatic_bulk_modulus_GPa": 147}, "ground_state": {"method": "r²SCAN+U", "program": "dft", "energy_above_hull_meV_per_atom": 98, "band_gap_eV": 0.41, "magnetic_order": "ferrimagnetic", "kind_of_order_is_decided_in_this_method": false}, "notes_on_the_results": {"notes": ["With 2% less and more volume (steps of 0.02 in ln V), and the shape and atoms relaxed, in the same magnetic order, the pressure changes by +3.13 and −2.74 GPa, which is a bulk modulus of 147 GPa. Each 1% of volume changes a by 0.32%, b by 0.12% and c by 0.59%, and the angles too.", "The r²SCAN+U gap changes by −51 meV when squeezed and by +29 meV when stretched. Those make no single slope. The squeezed side alone gives a dE/d ln V of 2.55 eV and the stretched side 1.43, and neither counts as a result.", "The least direct gap changes by −36 meV when squeezed and by +15 meV when stretched. Those make no single slope. The squeezed side alone gives a dE/d ln V of 1.82 eV and the stretched side 0.75, and neither counts as a result.", "The integral of the spin density's size, which is 0.76 μB per atom, changes by −1.33% when squeezed and by +1.23% when stretched, so d ln m/d ln V is 0.64. The net moment doesn't change.", "The remaining notes are on the crystal's structure and ground state.", "The crystal's relaxation began in space group P-31c with 18 atoms in the primitive cell, and didn't keep that symmetry.", "The magnetic order is undecided, since the states that were compared may fill their orbitals differently.", "The crystal has moments on Ru, which has no U, and in our tests on such compounds the gap in r²SCAN+U was typically a third of HSE06's.", "The ground state leaves out spin–orbit coupling, which is strong on Ru, and can change or remove the moments, and with them the order and any gap."]}, "run_times": {"this_property": ["r²SCAN+U relaxation in a fixed cell, 7 runs (36 atoms, 108 k-points, spin-polarised): from 70 s (1 step) to 6.4 min (6 steps) on 16 vCPUs (Intel Xeon), summing to 21 min.", "r²SCAN+U single point, 3 runs (18 atoms, 216 k-points, spin-polarised): 22 to 24 s each on 16 vCPUs (Intel Xeon), summing to 69 s.", "r²SCAN+U single point with band energies, 3 runs (18 atoms, 216 k-points, bands at 61 k-points, spin-polarised): 28 to 46 s each on 16 vCPUs (Intel Xeon), summing to 1.9 min.", "Together these used 6.4 vCPU-hours."]}}